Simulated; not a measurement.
{"formula": "Rh6Zn5Sn", "space_group": "Cmmm", "property": "Bader charges", "method": {"name": "r²SCAN, with Bader's analysis of the density", "program": "our DFT code", "known_error": "In our tests on over 100 crystals, our DFT code's and VASP's mean charges of an element differed by 0.01 e in the median, and by about 0.3 e at most, in perchlorates, where our DFT code's match a calculation with all the electrons."}, "notes": ["A Bader charge is not an oxidation state: in a salt it's usually smaller, and in an alloy it also counts how the atoms share the space.", "Our own script averages the atoms' charges, and gives any maximum of the density on a bond between two like atoms of a non-metal or metalloid to those atoms.", "Electrons between the atoms, as in an electride, count as an atom's unless the density has a maximum there.", "The values leave out spin–orbit coupling."], "structure": {"cell": {"a": 4.28, "b": 12.827, "c": 6.044}, "sites": [["Rh", "4k", 0, 0, 0.245], ["Rh", "8n", 0, 0.3318, 0.2456], ["Zn", "2b", 0.5, 0, 0], ["Zn", "4i", 0, 0.1659, 0], ["Zn", "4j", 0, 0.1708, 0.5], ["Sn", "2c", 0.5, 0, 0.5]], "relaxed_in": "r²SCAN", "starting_structure": "a calculated one from the Alexandria database"}, "values": {"mean_charges_e": {"Rh": -0.53, "Zn": 0.47, "Sn": 0.83}, "mean_basin_volumes_Å3": {"Rh": 16.5, "Zn": 10.6, "Sn": 14.0}}, "ground_state": {"method": "r²SCAN", "program": "our DFT code", "energy_above_hull_meV_per_atom": 0, "magnetic_order": "none"}, "run_times": {"this_property": ["Our DFT code, r²SCAN single point with Bader charges (12 atoms, 540 k-points): 47 s on 4 vCPUs (AMD EPYC)."]}}